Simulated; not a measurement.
{"formula": "Rb3CrH6", "space_group": "Fm-3m", "property": "refractive index and optical absorption", "method": {"name": "r²SCAN by independent particles, moved to HSE06's gap, without excitons, local fields, phonons or spin–orbit coupling", "program": "dft", "known_error": "We have no test on magnets, and in our tests on 54 other crystals with direct gaps over 1.2 eV, it missed the refractive index measured below the gap by 3% on average."}, "notes": ["In a magnet one shift for all transitions is crude, and those within an ion's own shell, which colour many such crystals, are missing. Its magnetic order, with its orbitals, has less symmetry than the given structure, and so adds to any difference between polarisations. Domains, or warmth, would average that part out.", "HSE06 can open a false gap in a magnetic chalcogenide, pnictide or intermetallic compound of V, Cr, Fe, Co or Ni that is really a metal, or make a real gap far too wide: in one of our tests three times the measured one.", "The onsets share the error of HSE06's gap. In our tests on 44 magnetic insulators of 3d metals, HSE06 missed the measured gap, mostly an edge of absorption, by 0.7 eV on average, and was usually too wide.", "The remaining notes are on the crystal's structure and ground state.", "r²SCAN can choose the wrong magnetic order, or give one to a crystal that really has none."], "caution": "Some of these results are doubtful; see the notes after them.", "values": {"refractive_index_at_long_wavelengths": 1.68, "electronic_permittivity": 2.81, "refractive_index_at_589_nm": 1.71, "abbe_number": 32, "onset_of_direct_absorption_at_1_per_μm_eV": 5.07, "onset_above_band_gap_eV": 0.22, "onset_of_direct_absorption_at_10_per_μm_eV": 6.0, "direct_absorption_at_589_nm_per_μm": 0, "efficiency_of_an_ideal_solar_cell_0.5_μm_thick_by_direct_absorption_percent": 0.0}, "structure": {"cell": {"a": 8.828}, "sites": [["Rb", "4a", 0, 0, 0], ["Rb", "8c", 0.25, 0.25, 0.25], ["Cr", "4b", 0.5, 0.5, 0.5], ["H", "24e", 0.3026, 0, 0]], "relaxed_in": "r²SCAN", "starting_structure": "a calculated one from the Alexandria database"}, "ground_state": {"method": "r²SCAN", "program": "dft", "energy_above_hull_meV_per_atom": 0, "magnetic_order": "antiferromagnetic"}, "notes_on_the_results": {"notes": ["Every transition is moved up by 1.64 eV, which makes the least direct gap 4.85 eV, as in HSE06. That is also its band gap.", "The transition across r²SCAN's least direct gap is forbidden or nearly so: its Kane energy 2|p|²/m is under 0.01 eV. The first transition at that point whose mean Kane energy is 1 eV or more lies 0.94 eV higher.", "Some polarisation reaches 1 per μm at 5.01 eV, and at 5.33 eV all of them do, a spread of 0.32 eV. In between, the strongest absorption falls back to 1.3 per μm, at 5.32 eV.", "Up to 12 eV, the mean ε₂, smoothed by 0.1 eV, has peaks of 6.9 at 6.8 eV, 4.2 at 7.9 eV and 2.0 at 10.5 eV.", "The order of its spins splits polarisations that the given structure makes alike, so the spread of the onsets is unsure, and the birefringence may owe something to that order.", "The remaining notes are on the crystal's structure and ground state.", "Without a U, the gap in r²SCAN of a compound with moments on an open d shell can be several times too narrow."]}, "run_times": {"this_property": ["HSE06 single point with band energies (20 atoms, 25 k-points, bands at 5 k-points, spin-polarised): 22 s on 16 vCPUs (AMD EPYC).", "r²SCAN single point with independent-particle optics (20 atoms, 108 k-points, 127 bands, k·p interpolation between the k-points, spin-polarised): 25 s on 16 vCPUs (AMD EPYC).", "r²SCAN single point with independent-particle optics (20 atoms, 108 k-points, 1 k-point for the optics, 45 empty bands, spin-polarised): 10 s on 16 vCPUs (AMD EPYC).", "Together these used 15 vCPU-minutes."]}}